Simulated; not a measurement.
{"formula": "RhSe2", "space_group": "Pa-3", "property": "relaxed structure and ground state", "method": {"name": "revPBE+D3", "program": "dft", "in_general": "The crystal is relaxed with density functional theory in a plane-wave PAW code, using revPBE+D3, with spin. That is revPBE, a GGA functional, with the D3(BJ) correction for dispersion forces. DFT starts from a learned potential's guess (PET-MAD or PET-OMat) where that lies near the starting structure, and from the starting structure too where the guess goes far. A few collinear magnetic orders are tried wherever a moment survives, and the relaxation keeps the starting symmetry unless such an order lowers it. All this is at 0 K, for perfectly ordered crystals, without zero-point energy, spin–orbit coupling or a Hubbard U."}, "values": {"volume_Å3_per_atom": 17.82, "density_g_per_cm3": 8.1, "formation_energy_eV_per_atom": -0.462, "band_gap_eV": 0.0, "magnetic_order": "none"}, "structure": {"cell": {"a": 5.98}, "sites": [["Rh", "4a", 0, 0, 0], ["Se", "8c", 0.3765, 0.3765, 0.3765]], "relaxed_in": "revPBE+D3", "starting_structure": "a calculated one from the Materials Project", "before_relaxation": {"space_group": "Pa-3", "cell": {"a": 6.05}, "sites": [["Rh", "4a", 0, 0, 0], ["Se", "8c", 0.3773, 0.3773, 0.3773]]}}, "notes_on_the_results": {"notes": ["Relaxed RhSe₂: space group Pa-3, 12 atoms in the primitive cell, 17.82 Å³ per atom, 8.10 g/cm³", "Neighbours: Rh has 6 Se at 2.48 Å [RhSe₆ octahedron, angles 85 to 95°]. Se has 3 Rh at 2.48 Å and 1 Se at 2.56 Å.", "Formation energy: −0.462 eV per atom, from fcc Rh (space group Fm-3m) and trigonal Se (space group P3_121).", "Magnetism: no moments. No lower state came from starting with parallel or opposed spins.", "Band gap (revPBE+D3): none, so it is a metal. The density of states at the Fermi level, averaged over about 0.1 eV, is 0.76 per eV per atom."]}, "run_times": {"this_calculation": ["revPBE+D3 single point, 7 runs (12 atoms): from 5 s (250 k-points, light settings) to 16 s (432 k-points) on 4 vCPUs (AMD EPYC), summing to 67 s.", "revPBE+D3 single point, 4 runs (spin-polarised, light settings): from 8 s (12 atoms, 250 k-points) to 42 s (24 atoms, 128 k-points) on 16 vCPUs (AMD EPYC), summing to 75 s.", "revPBE+D3 relaxation (12 atoms, 250 k-points, 5 steps): 21 s on 4 vCPUs (AMD EPYC).", "revPBE+D3 single point with band energies (12 atoms, 250 k-points, bands at 69 k-points): 17 s on 4 vCPUs (AMD EPYC).", "s-dftd3, D3 dispersion energies at several volumes (12 atoms): 1 s on 4 vCPUs (AMD EPYC).", "Together these used 27 vCPU-minutes."]}}